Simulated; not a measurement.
{"formula": "AgPSe3", "space_group": "C2/m", "property": "band gap", "method": {"name": "HSE06, without phonons or spin–orbit coupling, but for the values that name the coupling", "program": "dft", "known_error": "In our tests on 80 compounds of Cu or Ag, HSE06 missed the measured gap by 0.35 eV on average, and was usually too narrow."}, "notes": ["HSE06's band edges were sought on its k-mesh, at points where the ground state's bands lie at or near their edges, and where its own levels pointed to a narrower gap. So a place that symmetry doesn't fix is usually taken from those bands, and is only rough.", "Coordinates of k are in the reciprocal axes of the conventional cell."], "values": {"band_gap_eV": 1.53, "gap_type": "indirect", "valence_top_at": "near k = (0.05, 0.19, 0.24)", "conduction_bottom_at": "near k = (0.71, 0, −0.23)", "least_direct_gap_eV": 1.73, "least_direct_gap_at": "near k = (0, 0.33, 0.22)", "band_gap_with_spin_orbit_eV": 1.52}, "structure": {"cell": {"a": 12.088, "b": 7.108, "c": 6.92, "beta": 127.87}, "sites": [["Ag", "4g", 0, 0.2142, 0], ["P", "4i", 0.1586, 0, 0.7263], ["Se", "4h", 0, 0.2378, 0.5], ["Se", "4i", 0.2187, 0, 0.0979], ["Se", "4i", 0.3235, 0, 0.6895]], "relaxed_in": "r²SCAN+rVV10", "starting_structure": "a calculated one, made by putting other elements into a structure from the Materials Project or the Crystallography Open Database and relaxing it with the learned potential PET-OMat"}, "ground_state": {"method": "r²SCAN+rVV10", "program": "dft", "energy_above_hull_meV_per_atom": 15, "band_gap_eV": 0.98, "magnetic_order": "none"}, "notes_on_the_results": {"notes": ["The gap with spin–orbit coupling is HSE06's, less the 0.01 eV that the coupling takes from the gap in r²SCAN on this structure."]}, "run_times": {"this_property": ["HSE06 single point with band energies (10 atoms, 4×4×4 k-mesh, bands at 4 k-points): 35 s on 16 vCPUs (AMD EPYC).", "r²SCAN single point, 2 runs (10 atoms): 8 s (48 k-points) and 17 s (189 k-points) on 4 vCPUs (AMD EPYC).", "r²SCAN single point with band energies, 3 runs (10 atoms, 48 k-points): from 14 s (bands at 30 k-points) to 19 s (bands at 70 k-points) on 4 vCPUs (AMD EPYC), summing to 48 s.", "r²SCAN+SOC single point with band energies (10 atoms, 48 k-points, with a search for the band edges over many further k-points): 21 s on 16 vCPUs (AMD EPYC).", "Together these used 20 vCPU-minutes.", "Of these, the runs added for a study of the band edges with spin–orbit coupling (methods run: r²SCAN, r²SCAN+SOC) used 10 vCPU-minutes.", "A calculation may also rest on runs that weren't added for it."]}}